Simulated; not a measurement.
{"formula": "Sr2Cu3O4Cl2", "space_group": "I4/mmm", "property": "magnetic ground state among collinear orders", "method": {"name": "r²SCAN+U (U = 3 eV on Cu)", "program": "dft", "known_error": "It can choose the wrong order, or give one to a crystal that really has none, and on three antiferromagnets of divalent Cu in our tests, r²SCAN with a U made the strongest coupling 1.3 to 1.9 times the measured one. Its competing phases and elements may have used one too. Put on one zero, their energies agreed within 0.13 meV per atom in nine of ten, but about one magnetic run in fifty ended in another state."}, "notes": ["The moments are spins alone, and a site's is that within a sphere whose radius is about 0.4 of its atom's shortest bond.", "A label such as Cu1 counts that element's sites, in the structure's order.", "In our tests on ten oxides and oxychlorides of divalent Cu, the gap in r²SCAN with a U missed measured ones by 0.4 eV on average, and was from 1.0 too narrow to 0.4 too wide."], "caution": "Some of these results are doubtful; see the notes after them.", "values": {"magnetic_order": "ferrimagnetic", "kind_of_order_is_decided_in_this_method": false, "net_moment_μB_per_formula_unit": 1.0, "magnetisation_T": 0.062, "site_moments_μB": {"Cu1": 0.68, "Cu2": [0.6, -0.6], "O": 0.08}, "list_of_orders": [{"order": "the ground state's order (spins opposed in half of the Cu1–Cu2 pairs at 2.73 Å, all of the Cu2–Cu2 pairs at 3.86 Å and all at 6.34 Å)", "energy_meV_per_magnetic_atom": -125}, {"order": "spins opposed in half of the Cu1–Cu2 pairs at 2.73 Å, all of the Cu2–Cu2 pairs at 3.86 Å and none at 6.34 Å", "energy_meV_per_magnetic_atom": -125}, {"order": "spins opposed in 1/4 of the Cu1–Cu2 pairs at 2.73 Å, half of the Cu2–Cu2 pairs at 3.86 Å and half at 6.34 Å", "energy_meV_per_magnetic_atom": -83}, {"order": "parallel spins", "energy_meV_per_magnetic_atom": 0}]}, "structure": {"cell": {"a": 5.459, "c": 12.688}, "sites": [["Sr", "4e", 0, 0, 0.3622], ["Cu", "2a", 0, 0, 0], ["Cu", "4c", 0, 0.5, 0], ["O", "8h", 0.2518, 0.2518, 0], ["Cl", "4d", 0, 0.5, 0.25]], "relaxed_in": "r²SCAN+U (U = 3 eV on Cu)", "starting_structure": "a measured one from the Crystallography Open Database"}, "measured": ["The measured magnetic order is antiferromagnetic, with a small spontaneous ferromagnetic moment, by magnetisation measurements (Chou et al., Physical Review Letters, 1997).", "A real order can be non-collinear, or repeat over a longer distance than any of the few arrangements that are calculated."], "ground_state": {"method": "r²SCAN+U", "program": "dft", "energy_above_hull_meV_per_atom": 18}, "notes_on_the_results": {"notes": ["By their coarse meshes of k-points, the list's energies can be several meV off.", "The magnetic order is undecided, since the lowest states are too close to rank with confidence. One of them has opposed spins and no net moment, and the values are for another. Spins are opposed in half of the Cu1–Cu2 pairs at 2.73 Å and in all of the Cu2–Cu2 pairs at 3.86 Å. The pairs that O bridges at over 140° are Cu–O–Cu at 3.86 Å (179°), all opposed.", "This is the lowest state found from ten collinear starts. The list's distances and energies, per Cu, are from rougher runs with fewer k-points, on the structure relaxed from parallel spins. With the full k-points, and relaxed only where that promised a gain, this state lies 119 meV per Cu below parallel spins. Relaxing this order promised next to no gain, so its structure is the one to which the parallel start relaxed. The list leaves out further states, from −67 up. In the list, the state at 0 is a metal.", "The electrons with a U may settle in several states, and this is the lowest that a search found in this cell."]}}